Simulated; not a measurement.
{"formula": "MnTi4Se8", "space_group": "R-3m", "property": "relaxed structure and formation energy", "method": {"name": "r²SCAN", "program": "dft", "known_error": "On magnetic metals in our tests, it missed measured formation enthalpies by 0.08 eV per atom and volumes by 2% on average. Its competing phases and elements may have used any of our builds. Put on one zero, their energies agreed within 0.13 meV per atom in nine of ten, but about one magnetic run in fifty ended in another state."}, "notes": ["A learned potential took the relaxation's first steps, and DFT finished it. No distortion of lower symmetry was looked for, except any that an order of spins or orbitals brings, so the crystal may be unstable against one.", "The hull is built from a list of measured and predicted phases of these elements, in the same method. Most of those were relaxed by a learned potential and then loosely by DFT, which in a few left the potential's cell as it was.", "In our tests the cohesive energies of 22 transition metals missed by 0.4 eV per atom on average, and a compound carries its elements' errors in proportion.", "The states at the Fermi level are averaged over about 0.1 eV.", "A label such as Ti1 counts that element's sites, in the structure's order.", "Without a U, r²SCAN can turn an insulating sulfide or selenide with moments into a metal, as r²SCAN did GaV₄S₈ in our tests, though most such metals had no gap in HSE06 either.", "r²SCAN can give a metal moments that are too large, or that the real one lacks, and can choose the wrong order."], "caution": "Some of these results are doubtful; see the notes after them.", "structure": {"cell": {"a": 7.198, "c": 19.149}, "sites": [["Mn", "3a", 0, 0, 0], ["Ti", "3b", 0, 0, 0.5], ["Ti", "9d", 0.5, 0, 0.5], ["Se", "6c", 0, 0, 0.2447], ["Se", "18h", 0.1661, 0.8339, 0.5802]], "relaxed_in": "r²SCAN", "before_relaxation": {"source": "a calculated one from the Alexandria database", "space_group": "R-3m", "cell": {"a": 7.131, "c": 19.304}, "sites": [["Mn", "3a", 0, 0, 0], ["Ti", "3b", 0, 0, 0.5], ["Ti", "9d", 0.5, 0, 0.5], ["Se", "6c", 0, 0, 0.2459], ["Se", "18h", 0.1657, 0.8343, 0.5814]]}}, "values": {"formation_energy_eV_per_atom": -1.25, "energy_above_hull_meV_per_atom": 33, "cohesive_energy_eV_per_atom": 4.49, "band_gap_eV": 0.0, "states_at_fermi_level_per_eV_per_atom": 0.46, "unenhanced_sommerfeld_coefficient_mJ_per_K2_per_mol_of_atoms": 1.09, "density_g_per_cm3": 5.09, "volume_Å3_per_atom": 22.03, "magnetic_order": "antiferromagnetic", "kind_of_order_is_decided_in_this_method": false, "net_moment_μB_per_formula_unit": 0.0, "dimensions_of_bonding": 3, "is_polar": false, "nearest_neighbours_Å": {"Ti–Se": 2.56, "Mn–Se": 2.66}, "neighbours": {"Mn": "6 Se at 2.66 Å [MnSe₆ octahedron, angles 85 to 95°]", "Ti1": "6 Se at 2.58 Å [TiSe₆ octahedron]", "Ti2": "6 Se (2 at 2.56 and 4 at 2.59 Å) [TiSe₆ octahedron]", "Se1": "3 Ti at 2.56 Å", "Se2": "3 Ti (1 at 2.58 and 2 at 2.59 Å) and 1 Mn at 2.66 Å"}, "shortest_distances_of_other_pairs_Å": {"Ti–Ti": 3.6, "Mn–Ti": 3.81}, "lowest_mixture_of_other_formulas": [{"formula": "MnTi5Se10", "space_group": "P-1", "share_of_atoms": 0.615, "formation_energy_eV_per_atom": -1.282, "structure_is_by_analogy": true}, {"formula": "MnTi3Se6", "space_group": "R-3", "share_of_atoms": 0.385, "formation_energy_eV_per_atom": -1.27, "structure_is_from": "Alexandria"}], "energy_above_that_mixture_meV_per_atom": 28}, "notes_on_the_results": {"notes": ["Through its 6 Se, Mn shares edges with 6 Ti, and corners with 6 Ti. Through its 6 Se, Ti1 shares edges with 6 Ti, and corners with 6 Mn. Through its 6 Se, Ti2 shares edges with 2 Mn and 6 Ti.", "The formation energy is relative to antiferromagnetic δ-Mn (lower in r²SCAN than its usual form), ω-Ti (lower in r²SCAN than its usual form) and trigonal Se.", "The crystal lies 33 meV per atom above another structure of this formula, one built by analogy with a form of FeTi₄Se₈, in space group C2/m. That structure has a formation energy of −1.283 eV per atom and 21.5 Å³ per atom, and is listed with 13 atoms in its primitive cell. On its own mesh of k-points, that structure's gap is zero in r²SCAN (a full calculation may find another magnetic order, and a gap that differs by about 1 eV).", "The magnetic order is undecided, since the lowest states are too close to rank with confidence.", "In its magnetic order, a distortion shifts atoms by up to 0.09 Å, which is averaged out in the structure that is given. Before that averaging, Mn has 6 Se (3 at 2.62 and 3 at 2.70 Å)."]}, "run_times": {"relaxation_and_ground_state": ["The learned potential PET-OMat, first guess at the structure, which DFT may not use (13 atoms): 5 s on 4 vCPUs (AMD EPYC).", "r²SCAN single point, 8 runs (spin-polarised): from 21 s (13 atoms, 50 k-points) to 52 s (26 atoms, 25 k-points, light settings) on 4 vCPUs (Intel Xeon), summing to 3.8 min.", "r²SCAN single point, 14 runs (spin-polarised): from 12 s (13 atoms, 256 k-points, light settings) to 20 min (52 atoms, 64 k-points, light settings) on 16 vCPUs, summing to 29 min.", "r²SCAN relaxation (13 atoms, 162 k-points, spin-polarised, 5 steps): 2.0 min on 16 vCPUs (Intel Xeon).", "r²SCAN relaxation, 2 runs (spin-polarised, 6 steps): 19 s (13 atoms, 162 k-points) and 94 s (26 atoms, 81 k-points) on 16 vCPUs (Intel Xeon).", "r²SCAN single point with band energies (26 atoms, 200 k-points, bands at 50 k-points, spin-polarised): 89 s on 16 vCPUs (Intel Xeon).", "Together these used 9.5 vCPU-hours."]}}